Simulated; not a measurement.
{"formula": "TiTa2Rh9", "space_group": "P4/mmm", "property": "Bader charges", "method": {"name": "r²SCAN, with Bader's analysis of the density", "program": "our DFT code", "known_error": "In our tests on over 100 crystals, our DFT code's and VASP's mean charges of an element differed by 0.01 e in the median, and by about 0.3 e at most, in perchlorates, where our DFT code's match a calculation with all the electrons."}, "notes": ["A Bader charge is not an oxidation state: in a salt it's usually smaller, and in an alloy it also counts how the atoms share the space.", "Our own script averages the atoms' charges, and gives any maximum of the density on a bond between two like atoms of a non-metal or metalloid to those atoms.", "Electrons between the atoms, as in an electride, count as an atom's unless the density has a maximum there.", "The values leave out spin–orbit coupling."], "values": {"mean_charges_e": {"Ti": 1.56, "Ta": 1.6, "Rh": -0.53}, "mean_basin_volumes_Å3": {"Ti": 9.0, "Ta": 12.0, "Rh": 15.3}}, "structure": {"cell": {"a": 3.852, "c": 11.542}, "sites": [["Ti", "1a", 0, 0, 0], ["Ta", "2g", 0, 0, 0.3307], ["Rh", "1c", 0.5, 0.5, 0], ["Rh", "2e", 0, 0.5, 0.5], ["Rh", "2h", 0.5, 0.5, 0.333], ["Rh", "4i", 0, 0.5, 0.1654]], "relaxed_in": "r²SCAN", "starting_structure": "a calculated one from the Alexandria database"}, "ground_state": {"method": "r²SCAN", "program": "our DFT code", "energy_above_hull_meV_per_atom": 2, "magnetic_order": "none"}, "run_times": {"this_property": ["Our DFT code, r²SCAN single point with Bader charges (12 atoms, 486 k-points): 25 s on 4 vCPUs (AMD EPYC)."]}}